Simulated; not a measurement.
{"formula": "Zr3Pd4Ge4", "space_group": "Immm", "property": "relaxed structure and formation energy", "method": {"name": "r²SCAN", "program": "dft", "known_error": "On alloys and other crystals with few anions or none in our tests, it missed measured formation enthalpies by 0.05 eV per atom and volumes by 1.5% on average. Its competing phases and elements may have used any of our builds. Put on one zero, their energies agreed within 0.13 meV per atom in nine of ten, but about one magnetic run in fifty ended in another state."}, "notes": ["A learned potential took the relaxation's first steps, and DFT finished it. No distortion of lower symmetry was looked for, except any that an order of spins or orbitals brings, so the crystal may be unstable against one.", "The hull is built from a list of measured and predicted phases of these elements, in the same method. Most of those were relaxed by a learned potential and then loosely by DFT, which in a few left the potential's cell as it was.", "In our tests the cohesive energies of 22 transition metals missed by 0.4 eV per atom on average, and a compound carries its elements' errors in proportion.", "The states at the Fermi level are averaged over about 0.1 eV.", "A label such as Zr1 counts that element's sites, in the structure's order.", "The formation energy is relative to ω-Zr (lower in r²SCAN than its usual form), fcc Pd (ferromagnetic in r²SCAN, unlike the real metal; the moments lower that metal by about 10 meV per Pd atom) and diamond Ge.", "Our list of phases has no other structure of this formula, so none was compared."], "values": {"formation_energy_eV_per_atom": -0.803, "energy_above_hull_meV_per_atom": 51, "cohesive_energy_eV_per_atom": 5.26, "band_gap_eV": 0.0, "states_at_fermi_level_per_eV_per_atom": 0.22, "unenhanced_sommerfeld_coefficient_mJ_per_K2_per_mol_of_atoms": 0.52, "density_g_per_cm3": 8.77, "volume_Å3_per_atom": 17.03, "magnetic_order": "none", "dimensions_of_bonding": 3, "is_polar": false, "nearest_neighbours_Å": {"Pd–Ge": 2.46, "Zr–Ge": 2.85}, "neighbours": {"Zr1": "6 Ge (2 at 2.85 and 4 at 2.94 Å) and 8 Pd at 3.41 Å", "Zr2": "6 Ge (4 at 2.93 and 2 at 2.98 Å), 6 Pd (4 at 2.96 and 2 at 3.04 Å) and 1 Zr at 3.31 Å", "Pd": "4 Ge (1 at 2.46, 2 at 2.52 and 1 at 2.53 Å), 3 Pd (1 at 2.82 and 2 at 2.92 Å) and 5 Zr (2 at 2.96, 1 at 3.04 and 2 at 3.41 Å)", "Ge1": "2 Pd at 2.46 Å, 1 Ge at 2.66 Å and 6 Zr (4 at 2.93 and 2 at 2.94 Å)", "Ge2": "6 Pd (4 at 2.52 and 2 at 2.53 Å) and 3 Zr (1 at 2.85 and 2 at 2.98 Å)"}, "lowest_mixture_of_other_formulas": [{"formula": "ZrPdGe", "space_group": "Pnma", "share_of_atoms": 0.818, "formation_energy_eV_per_atom": -0.95, "structure_is_from": "the Materials Project"}, {"formula": "PdGe", "space_group": "Pnma", "share_of_atoms": 0.182, "formation_energy_eV_per_atom": -0.418, "structure_is_from": "the Materials Project"}], "energy_above_that_mixture_meV_per_atom": 51}, "structure": {"cell": {"a": 4.047, "b": 6.911, "c": 13.401}, "sites": [["Zr", "2a", 0, 0, 0], ["Zr", "4j", 0.5, 0, 0.3766], ["Pd", "8l", 0, 0.2956, 0.3247], ["Ge", "4h", 0, 0.1922, 0.5], ["Ge", "4i", 0, 0, 0.2129]], "relaxed_in": "r²SCAN", "before_relaxation": {"source": "a calculated one from the Alexandria database", "space_group": "Immm", "cell": {"a": 4.074, "b": 6.954, "c": 13.498}, "sites": [["Zr", "2a", 0, 0, 0], ["Zr", "4j", 0.5, 0, 0.3774], ["Pd", "8l", 0, 0.2963, 0.3252], ["Ge", "4h", 0, 0.1923, 0.5], ["Ge", "4i", 0, 0, 0.2135]]}}, "notes_on_the_results": {"notes": ["No lower state came from starting with parallel spins.", "It has no gap, as the valence and conduction bands overlap, by at least 0.36 eV."]}, "run_times": {"relaxation_and_ground_state": ["The learned potential PET-MAD, first guess at the structure, which DFT may not use (11 atoms): 12 s on 4 vCPUs (AMD EPYC).", "r²SCAN single point, 5 runs (11 atoms): from 9 s (48 k-points, spin-polarised) to 40 s (480 k-points) on 4 vCPUs, summing to 1.8 min.", "r²SCAN relaxation (11 atoms, 192 k-points, 5 steps): 11 s on 16 vCPUs (Intel Xeon).", "r²SCAN single point with band energies, 2 runs (11 atoms, 240 k-points): 13 s (bands at 193 k-points) and 55 s (bands at 642 k-points) on 16 vCPUs (Intel Xeon).", "r²SCAN single point with band energies, 2 runs (11 atoms, 240 k-points): 12 s (bands at 30 k-points) and 12 s (bands at 22 k-points) on 4 vCPUs (AMD EPYC).", "Together these used 31 vCPU-minutes."]}}